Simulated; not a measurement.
{"formula": "Sr2ZrGeS5", "space_group": "Cmc2_1", "property": "band gap", "method": {"name": "HSE06, without phonons or spin–orbit coupling, but for the values that name the coupling", "program": "dft", "known_error": "In our tests on 27 semiconductors to which it gave under 1 eV, HSE06 missed the measured gap by 0.2 eV on average."}, "notes": ["HSE06's band edges were sought on its k-mesh, at points where the ground state's bands lie at or near their edges, and where its own levels pointed to a narrower gap. So a place that symmetry doesn't fix is usually taken from those bands, and is only rough.", "Coordinates of k are in the reciprocal axes of the conventional cell."], "structure": {"cell": {"a": 3.97, "b": 16.966, "c": 13.162}, "sites": [["Sr", "4a", 0, 0.0884, 0], ["Sr", "4a", 0, 0.1331, 0.3453], ["Zr", "4a", 0, 0.221, 0.6163], ["Ge", "4a", 0, 0.446, 0.2066], ["S", "4a", 0, 0.0771, 0.5853], ["S", "4a", 0, 0.2637, 0.9824], ["S", "4a", 0, 0.3057, 0.2443], ["S", "4a", 0, 0.3667, 0.6632], ["S", "4a", 0, 0.4993, 0.8832]], "relaxed_in": "r²SCAN", "starting_structure": "a calculated one from the Alexandria database"}, "values": {"band_gap_eV": 0.79, "gap_type": "indirect", "valence_top_at": "near k = (0.45, 1, 0)", "conduction_bottom_at": "zone-boundary point k = (0, 1, 0)", "least_direct_gap_eV": 1.12, "least_direct_gap_at": "zone-boundary point k = (0, 1, 0)", "band_gap_with_spin_orbit_eV": 0.79}, "ground_state": {"method": "r²SCAN", "program": "dft", "energy_above_hull_meV_per_atom": 121, "band_gap_eV": 0.43, "magnetic_order": "none"}, "notes_on_the_results": {"notes": ["Spin–orbit coupling doesn't change the gap in r²SCAN on this structure, and so is taken not to change HSE06's."]}, "run_times": {"this_property": ["HSE06 single point with band energies (18 atoms, 40 k-points, bands at 7 k-points): 41 s on 32 vCPUs (AMD EPYC).", "r²SCAN+SOC single point with band energies (18 atoms, 40 k-points, with a search for the band edges over many further k-points): 1.7 min on 16 vCPUs (AMD EPYC).", "Together these used 49 vCPU-minutes.", "Of these, the runs added for a study of the band edges with spin–orbit coupling (methods run: r²SCAN+SOC) used 27 vCPU-minutes.", "A calculation may also rest on runs that weren't added for it."]}}